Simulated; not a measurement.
{"formula": "LiBeP", "space_group": "P4/nmm", "property": "orbital make-up of the electronic states", "method": {"name": "r²SCAN, with Löwdin's projections of the states", "program": "our DFT code", "known_error": "In our tests on 61 crystals, our DFT code and VASP agreed within 0.05 eV on a centre and 1 point on a share nine times in ten, but another choice of orbitals often changes a share by 10 to 60% of itself, and typically moves a centre by 0.1 eV, or by 0.3 for an early metal's d and 0.7 for a metal's p."}, "notes": ["Our DFT code projects the states on free atoms' orbitals, made orthogonal by Löwdin's method, and our own script averages over energy, so counts and shares are approximate.", "A shell's centre is the mean energy of the middle 80% of its filled states, over all its element's atoms, and its marks are the means around their 10% and 90% points. Its count includes its share of the bonds, so a formally empty shell has one too.", "Energies are from the valence-band top, and states are counted down to −17 eV. A shell may have gaps between its marks, so its centre is a mean and needn't be a level. Weight in a distant band can pull a mark far out, and the centre too.", "The shares of the highest filled and the lowest empty state are means over any states that are degenerate with them. Those within 0.3 eV can differ, since a flatter band nearby can outweigh that state.", "The remaining notes are on the crystal's structure and ground state.", "The gap in r²SCAN is typically 20 to 30% too narrow, by our tests."], "caution": "Some of these results are doubtful; see the notes after them.", "structure": {"origin_choice": 2, "cell": {"a": 3.608, "c": 6.003}, "sites": [["Li", "2c", 0.25, 0.25, 0.3535], ["Be", "2a", 0.75, 0.25, 0], ["P", "2c", 0.25, 0.25, 0.783]], "relaxed_in": "r²SCAN", "starting_structure": "a measured one from the Crystallography Open Database"}, "values": {"filled_shells": {"P 3p": {"electrons_per_atom": 4.1, "centre_eV": -3.08, "lower_mark_eV": -5.5, "upper_mark_eV": -1.0}}, "shares_within_0.3_eV_of_the_valence_band_top_percent": {"P 3p": 92, "the rest": 8}, "shares_within_0.3_eV_of_the_conduction_band_bottom_percent": {"P 3p": 4, "the rest": 96}, "shares_of_the_highest_filled_state_percent": {"P 3p": 95, "the rest": 5}, "shares_of_the_lowest_empty_state_percent": {"P 3p": 2, "the rest": 98}}, "ground_state": {"method": "r²SCAN", "program": "our DFT code", "energy_above_hull_meV_per_atom": 0, "magnetic_order": "none"}, "notes_on_the_results": {"notes": ["The rest of the states lies in shells that aren't named, such as most elements' outer s, or in no orbital, as between the atoms. At the conduction-band bottom it is so large that the named shells are a poor description. Most metals' empty p shells aren't projected on, so their neighbours' counts and shares take in part of that weight."]}, "run_times": {"this_property": ["Our DFT code, r²SCAN single point with density of states (6 atoms, 196 k-points, 2,025-point k-mesh for the density of states): 6 s on 4 vCPUs (AMD EPYC)."]}}